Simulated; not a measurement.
{"formula": "RbMgAlSb2", "space_group": "C2/m", "property": "effective masses", "method": {"name": "r²SCAN+rVV10 without spin–orbit coupling or phonons, as the bare bands' conductivity masses, averaged over each edge's carriers at 300 K", "program": "The DFT code and BoltzTraP2 26.3.1", "known_error": "In our tests against HSE06 with spin–orbit coupling, r²SCAN's mean masses were 8% off for the electrons of 12 semiconductors and 13% off for the holes of nine, which were mostly too light."}, "notes": ["A carrier's mass is the harmonic mean over directions.", "The distance to the next band is the least at one k-point, among the states within 0.1 eV of the edge.", "Spin–orbit coupling on its heavy atoms can change the masses markedly.", "Coordinates of k are in the reciprocal axes of the conventional cell.", "The remaining notes are on the crystal's structure and ground state.", "Without spin–orbit coupling, a narrow gap in r²SCAN+rVV10 of a compound of Sb, Te, Hg or Tl can be too wide as well as too narrow.", "With spin–orbit coupling a gap in r²SCAN+rVV10 is usually too narrow, so it needn't be nearer the real one than the gap without."], "caution": "Some of these results are doubtful; see the notes after them.", "values": {"electron_mass_mₑ": 0.29, "electron_masses_by_direction_mₑ": {"along b": 0.1, "at 2° from [10−1]": 1.5, "at 18° from [101]": 3.6}, "electron_density_of_states_mass_mₑ": 0.79, "effective_density_of_conduction_states_at_300_K_per_cm3": 1.8e+19, "conduction_bottom_at": "zone-boundary point k = (1, 0, 0)", "distance_to_the_next_conduction_band_eV": 0.14, "hole_mass_mₑ": 0.64, "hole_masses_by_direction_mₑ": {"along b": 0.22, "at 6° from the normal to the ab plane": 6.6, "at 6° from a": 11}, "hole_density_of_states_mass_mₑ": 2.7, "effective_density_of_valence_states_at_300_K_per_cm3": 1.1e+20, "valence_top_at": "near k = (0.5, 0, −0.17)", "distance_to_the_next_valence_band_eV": 0.01}, "structure": {"cell": {"a": 14.617, "b": 4.474, "c": 11.54, "beta": 121.4}, "sites": [["Rb", "4i", 0.1729, 0, 0.1333], ["Mg", "4i", 0.3539, 0, 0.5788], ["Al", "4i", 0.0333, 0, 0.6835], ["Sb", "4i", 0.1562, 0, 0.5727], ["Sb", "4i", 0.4512, 0, 0.1712]], "relaxed_in": "r²SCAN+rVV10", "starting_structure": "a calculated one from the Alexandria database"}, "ground_state": {"method": "r²SCAN+rVV10", "program": "dft", "energy_above_hull_meV_per_atom": 32, "magnetic_order": "none"}, "notes_on_the_results": {"notes": ["With spin–orbit coupling the valence top is at Γ, so the holes' masses may differ from these."]}, "run_times": {"this_property": ["r²SCAN+rVV10 single point with band energies, 6 runs (10 atoms, 30 k-points): from 8 s (bands at 56 k-points) to 25 s (bands at 320 k-points) on 16 vCPUs (Intel Xeon), summing to 81 s.", "r²SCAN+rVV10 single point with band energies (10 atoms, 30 k-points, bands at 1 k-point): 5 s on 4 vCPUs (AMD EPYC).", "BoltzTraP2, band interpolation and Boltzmann transport (10 atoms, 5 bands, 606 irreducible k-points): 26 s on 4 vCPUs (Intel Xeon).", "Together these used 24 vCPU-minutes."]}}